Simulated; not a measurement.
{"formula": "HfAu", "space_group": "P4/nmm", "property": "surface energy and work function", "of": {"face": "(0 0 1)", "termination": "Au, with Hf at 1.42 Å beneath it as cut"}, "method": {"name": "r²SCAN on a slab", "program": "dft", "known_error": "In our r²SCAN tests, work functions were 0.2 eV too low on average and up to 0.7 (37 faces of 16 crystals), and five elements' mean surface energies within 21% of measurement; compounds' are untested."}, "notes": ["The surface stress is rough: in our test on one face of a metal, it went from 0.8 to 1.9 N/m with the mesh and the thickness.", "The cut breaks 32.8 Au–Au (2.95 Å) and 16.4 Hf–Au (3.03 Å) bonds per nm², for the two new faces together.", "The slab is bare and stoichiometric. A learned potential (PET-OMat) chose its cut and starting positions, from which r²SCAN relaxed it. A reconstruction may have been missed, and no other thickness was tried.", "The values leave out spin–orbit coupling."], "values": {"surface_energy_J_per_m2": 1.49, "work_function_eV": 4.69, "tensile_surface_stress_averaged_over_directions_N_per_m": 3.0, "outer_atoms_move_out_from_slab_middle_A": {"Au": 0.01}}, "structure": {"origin_choice": 2, "cell": {"a": 3.491, "c": 6.33}, "sites": [["Hf", "2c", 0.25, 0.25, 0.1485], ["Au", "2c", 0.25, 0.25, 0.6278]], "relaxed_in": "r²SCAN", "starting_structure": "a calculated one from the Materials Project", "slab": {"atoms": 8, "thickness_A": 12.7, "surface_cell": {"a": 3.49, "b": 3.49, "gamma": 90.0}}}, "ground_state": {"method": "r²SCAN", "program": "dft", "energy_above_hull_meV_per_atom": 0, "magnetic_order": "none"}, "run_times": {"this_property": ["The learned potential PET-OMat, first guess at the structure, which DFT may not use (4 atoms): 8 s on 4 vCPUs (Intel Xeon).", "The learned potential PET-OMat, screening and relaxations of candidate slabs, 3 runs (at most 112 atoms): from 23 s (1 face) to 2.0 min (14 faces) on 16 vCPUs (AMD EPYC), summing to 2.8 min.", "r²SCAN relaxation in a fixed cell (8 atoms, 121 k-points, cell with vacuum, 5 steps): 21 s on 4 vCPUs (AMD EPYC 9R45).", "r²SCAN relaxation in a fixed cell (20 atoms, 55 k-points, cell with vacuum, 6 steps): 50 s on 16 vCPUs (AMD EPYC).", "r²SCAN single point, 3 runs: from 14 s (8 atoms, 256 k-points, cell with vacuum) to 40 s (4 atoms, 2,816 k-points) on 4 vCPUs (Intel Xeon), summing to 73 s.", "r²SCAN single point (20 atoms, 128 k-points, cell with vacuum): 1.7 min on 16 vCPUs (Intel Xeon).", "r²SCAN relaxation in a fixed cell, 3 runs (cell with vacuum): from 86 s (20 atoms, 66 k-points, 5 steps) to 5.3 min (40 atoms, 33 k-points, 6 steps) on 16 vCPUs (Intel Xeon), summing to 10 min.", "r²SCAN single point, 3 runs (cell with vacuum): from 29 s (20 atoms, 144 k-points) to 5.0 min (40 atoms, 64 k-points) on 16 vCPUs, summing to 10 min.", "r²SCAN single point, 3 runs: from 61 s (4 atoms, 2,736 k-points) to 2.7 min (8 atoms, 1,408 k-points) on 4 vCPUs (Intel Xeon), summing to 5.6 min.", "Together these used 7.3 vCPU-hours.", "These runs were for 5 cuts of its faces together."]}}